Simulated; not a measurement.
{"formula": "LaMnRuAs2", "space_group": "I-4m2", "property": "magnetocrystalline anisotropy and orbital moments", "method": {"name": "r²SCAN with spin–orbit coupling, in the projected form, by second variation, summed by tetrahedra", "program": "dft", "known_error": "On 20 ferromagnetic metals in our tests, given their measured structures and orders, it had the measured easy direction for 16 and the anisotropy constant within a factor of two for 10, but another order can reverse its sign. r²SCAN has no unique form for spins that can tilt. On 60 random magnets with small cells, in the DFT code but with smearing, older PAW data and coarser k-meshes, the spin–orbit part in its multicollinear form, which we trust less, differed from the projected form's by a median of 21%, and had the other sign for 6. In the projected form, second variation came within 10% of self-consistent runs for 56 of the 58 of those that had both."}, "notes": ["In the calculated order, spins are opposed in half of the Mn–Mn pairs at 3.99 Å and in all at 5.64 Å. The real crystal's pattern can be another.", "The anisotropy is for 0 K, and includes the dipolar energy. We haven't tested the orbital moments against measurements.", "The remaining notes are on the crystal's structure and ground state.", "r²SCAN can give a metal moments that are too large, or that the real one lacks, and can choose the wrong order."], "caution": "The crystal's structure or ground state is in some doubt; see the notes after the results.", "values": {"anisotropy_constant_MJ_per_m3": 0.56, "anisotropy_energy_meV_per_magnetic_atom": 0.34, "easy_axis": "b", "hard_axis": "[−0.58 0 1]", "direction_is_clear_of_the_k_point_error": true, "orbital_moments_μB": {"spins along b": {"Mn": 0.027, "Ru": 0.002, "As": 0.003}, "spins along [1 0 0.06]": {"Mn": 0.031, "Ru": -0.002, "As": 0.003}}}, "structure": {"cell": {"a": 3.991, "c": 12.181}, "sites": [["La", "2a", 0, 0, 0], ["Mn", "2c", 0, 0.5, 0.25], ["Ru", "2d", 0, 0.5, 0.75], ["As", "4e", 0, 0, 0.3707]], "relaxed_in": "r²SCAN", "starting_structure": "a calculated one from the Alexandria database"}, "ground_state": {"method": "r²SCAN", "program": "dft", "energy_above_hull_meV_per_atom": 102, "magnetic_order": "antiferromagnetic"}, "notes_on_the_results": {"notes": ["Spin–orbit coupling is added to the collinear state by second variation. In r²SCAN the spin moments within atomic spheres are Mn ±3.56; As ±0.04 and 0.00 μB.", "The easiest direction is b. Spins along [1 0 0.06] cost 0.339 meV per magnetic atom more, and along [−0.58 0 1], the hardest, 0.578. The barrier between the first two is K = 0.56 MJ/m³, to within about 0.03 from the k-points and how they are summed. The order has less symmetry than the crystal, and this is for the domain whose spins are reversed by the shortest step along a and kept by that along b.", "In meV per magnetic atom, the energy along [1 0 0.06] less that along b is made of +0.257 from spin–orbit coupling in second variation with smearing, +0.024 from removing the smearing and +0.058 from the dipolar fields between the atoms (without a sample's shape). Half the change in each element's spin–orbit energy is La −0.003, Mn −0.060, Ru +0.403, As −0.102. That splits what two elements cause together equally between them, and would add up to the first part if second order were exact.", "Orbital moments are means over a site's atoms, projected on orthogonalised (Löwdin) atomic orbitals, in second variation, and positive where parallel to the atom's spin.", "The dipolar part is summed over the spin density of the run without spin–orbit coupling. It leaves out each atom's field on itself, taking an atom to be all the points that lie nearest to it. With touching spheres as the atoms, it would be +0.059 meV per magnetic atom, in place of +0.058.", "In its projected form, r²SCAN sees the spin density only along the direction that is being tested, so a tilt of the spins away from that direction has no exchange field.", "The finest k-mesh has 1,800 points. The directions' energies are summed on it by tetrahedra, which have no smearing but converge more slowly with the k-mesh. The density, the spin and orbital moments and the elements' shares have a Gaussian smearing of 0.1 eV. The PAW data and the cutoff, of 528 eV, are the defaults of the DFT code.", "The remaining notes are on the crystal's structure and ground state.", "In its magnetic order, a distortion strains the crystal by up to 0.3% and shifts atoms by up to 0.01 Å, which is averaged out in the structure that is given."]}, "run_times": {"this_property": ["r²SCAN single point (10 atoms, 225 k-points, spin-polarised): 27 s on 8 vCPUs (Intel Xeon).", "NumPy and SciPy, dipolar sum over the spin density: 3 s on 8 vCPUs (Intel Xeon).", "r²SCAN single point with force-theorem magnetic anisotropy, continued from the converged state (10 atoms, 225 k-points, 1,800-point k-mesh for the non-self-consistent bands, spin-polarised): 7.2 min on 8 vCPUs (Intel Xeon).", "Together these used 61 vCPU-minutes."]}}